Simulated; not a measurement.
{"formula": "Ti6VZn5", "space_group": "Cmmm", "property": "electric field gradients and quadrupole couplings", "method": {"name": "r²SCAN", "program": "dft", "known_error": "In our tests on 74 crystals, none a known magnet or with a U, 83 quadrupole couplings lay typically 10% from the measured ones, but small ones can be far off, and in four salts with nearly degenerate d orbitals Fe's Mössbauer splittings were mostly 1.6 to 3 times too large."}, "notes": ["The gradients are for atoms at rest. Vzz is the tensor's principal value of largest size. A coupling is the size of eQVzz/h, for the isotope's tabulated quadrupole moment Q (Stone, IAEA, INDC(NDS)-0833, 2021). A site's number counts its element's sites in the structure's order.", "The gradients are those of the magnetic state, whose order, uneven filling of the orbitals or slight distortion can give a site a gradient or an asymmetry that the structure's symmetry forbids. Where it makes a site's atoms differ, the largest is given. An NQR line leaves out the hyperfine field of that order, which would split it.", "The remaining notes are on the crystal's structure and ground state.", "r²SCAN can give a metal moments that are too large, or that the real one lacks, and can choose the wrong order."], "caution": "Some of these results are doubtful; see the notes after them.", "values": {"sites": {"Ti1": {"Vzz_1e21_V_per_m2": 0.99, "asymmetry": 0.24, "isotope": "49Ti", "quadrupole_coupling_size_MHz": 5.93, "highest_NQR_line_MHz": 1.26}, "Ti2": {"Vzz_1e21_V_per_m2": -1.12, "asymmetry": 0.3, "isotope": "49Ti", "quadrupole_coupling_size_MHz": 6.68, "highest_NQR_line_MHz": 1.42}, "V": {"Vzz_1e21_V_per_m2": 1.02, "asymmetry": 0.82, "Vzz_axis": "along c", "isotope": "51V", "quadrupole_coupling_size_MHz": 1.29, "highest_NQR_line_MHz": 0.256}, "Zn1": {"Vzz_1e21_V_per_m2": -2.97, "asymmetry": 0.33, "isotope": "67Zn", "quadrupole_coupling_size_MHz": 8.76, "highest_NQR_line_MHz": 2.58}, "Zn2": {"Vzz_1e21_V_per_m2": 1.71, "asymmetry": 0.31, "isotope": "67Zn", "quadrupole_coupling_size_MHz": 5.04, "highest_NQR_line_MHz": 1.48}, "Zn3": {"Vzz_1e21_V_per_m2": -1.04, "asymmetry": 0.14, "isotope": "67Zn", "quadrupole_coupling_size_MHz": 3.07, "highest_NQR_line_MHz": 0.917}}}, "structure": {"cell": {"a": 4.457, "b": 13.365, "c": 6.222}, "sites": [["Ti", "4k", 0, 0, 0.2461], ["Ti", "8n", 0, 0.3334, 0.2442], ["V", "2b", 0.5, 0, 0], ["Zn", "2c", 0.5, 0, 0.5], ["Zn", "4i", 0, 0.1621, 0], ["Zn", "4j", 0, 0.1668, 0.5]], "relaxed_in": "r²SCAN", "starting_structure": "a calculated one from the Alexandria database"}, "ground_state": {"method": "r²SCAN", "program": "dft", "energy_above_hull_meV_per_atom": 19, "magnetic_order": "antiferromagnetic"}, "notes_on_the_results": {"notes": ["By Löwdin's projections, V's d orbitals hold 4.02 electrons, and dxy + dx²−y² − (dxz + dyz)/2 − dz² is +0.04, with z along the axis of Vzz. These counts move charge from anions to cations, so they compare only between sites with like neighbours, and to about 0.03 electron. A positive imbalance makes Vzz more positive, but uneven p orbitals, which aren't counted, often outweigh it.", "At Ti1, Ti2, Zn1, Zn2 and Zn3, a coarser mesh of k-points may change the gradient by up to a quarter, or by 0.04 × 10²¹ V/m² where it is small.", "Where the asymmetry is near 1, Vzz's sign and axis say little."]}, "run_times": {"this_property": ["r²SCAN single point with electric field gradients, 2 runs (24 atoms, spin-polarised): 70 s (288 k-points) and 1.9 min (576 k-points) on 16 vCPUs (AMD EPYC).", "r²SCAN single point (24 atoms, 288 k-points, spin-polarised): 80 s on 16 vCPUs (AMD EPYC).", "Together these used 71 vCPU-minutes."]}}